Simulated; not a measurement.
{"material": "α-FeSi₂ on AlGaN₂(10-10)", "family": "contacts to nitride semiconductors", "design": {"semiconductor": "AlGaN2", "face": "(10-10)", "contact": "alpha-FeSi2"}, "name": "α-FeSi₂ on AlGaN₂(10-10)", "semiconductor": "AlGaN2", "semiconductor_face": "(10-10)", "contact": "alpha-FeSi2", "contact_structure": "tetragonal", "contact_space_group": "P4/mmm", "spin": "none, so any magnetic order is left out", "terminating_element": null, "segregated_element": null, "method": "Periodic cells of alternating semiconductor and contact, each with two interfaces and its own orientation of the contact, which takes the strain. The learned potential PET-MAD chose each cell's endings and arrangement. Our DFT code then relaxed all but the semiconductor's middle in r²SCAN (PAW, 480 eV). A barrier joins r²SCAN's Fermi level to the bulk's HSE06 band edges through the electrostatic potential in that middle, with spin–orbit coupling in the valence edge. It is the named face's, and the interface energy is the mean of that face's and the opposite one's. The interface energy is against the bulk semiconductor and the strained contact, whose strain energy is the learned potential's, at the chemical potentials given, which are in the middle of any range that is left free, and against the pure element for any added atoms. That with no reservoir has each cell at the potentials that favour it least, of those that the two crystals allow with the difference between the two mixed elements held as given. A relaxation has settled once its forces are under 0.12 eV/Å and the next step promises under 0.03 eV, or once they are under 0.35 eV/Å and two steps have gained under 0.03 eV.", "check_against_measurements": {"summary": "This method failed its comparison with measurements on such contacts. Against published electron barriers of 13 contacts on GaN and AlN, it was 1.16 eV off (root mean square), though studies of n-type and p-type layers differ by more than that among themselves. Within one study, the difference between two contacts was 1.00 eV off, which is worse than the 0.42 eV of predicting none. AlGaN₂, BN, most compounds and interface energies are unchecked. That comparison came before the search was made to favour stoichiometric faces, and a rerun of most of its cases was still worse than predicting none. The calculated gaps of GaN and AlN are 3.15 and 5.61 eV, against a measured 3.43 (Liu et al., MRS Proceedings) and 6.02 (Physical Review B 82, 075208, 2010). So these values are this method's, and aren't known to be a real contact's.", "properties": {}}, "notes": ["with one cell, the barrier is that of the arrangement found, and another search could give a different one", "this face is nonpolar, but the ordered crystal's two sides differ, so the barrier is one side's, and is rough, as the potential's slope in the semiconductor's middle is followed in a straight line to the face", "every interface is clean and at 0 K; the search lets the outer 3 to 4 Å of each crystal mix, which for a reactive metal can take up most or all of the contact, as that may be only 11 Å thick", "the search is short and can miss the lowest arrangement, and the barriers have no image lowering or band bending", "the k-mesh is shifted to leave out the zone's centre, so states at a band's very edge aren't sampled; a negative barrier means that the Fermi level lies in the band, and its size is rough", "VASP supplied the band edges' small steps from the k-mesh to the true extrema, and the spin–orbit shift", "the two mixed elements' chemical potentials differ as the energies of formation of AlN and GaN do, or as nearly as the contact allows", "in choosing the cells, any more or less N than a stoichiometric face has was priced at whichever end of the semiconductor's range of chemical potentials favours it least", "AlGaN₂ is an ordered crystal, which stands for the alloy with equal parts"], "electron_barrier_eV": 1.72, "hole_barrier_eV": 2.46, "hse06_band_gap_eV": 4.18, "interface_energy_J_per_m2": 2.0, "interface_energy_with_no_reservoir_J_per_m2": 2.11, "values_are": "means over the cells", "cells_without_a_result": 0, "barrier_standard_error_eV": 0.27, "barrier_standard_error_is": "from the 0.27 eV by which such a contact's cells usually scatter", "chemical_potentials_against_the_elements_eV": {"Al": -2.6, "Ga": -0.65, "N": -0.65, "Fe": -0.32, "Si": -0.16}, "cells": [{"contact_face": "(001)", "contact_strains_percent": [0.0, -4.6], "area_angstrom2": 48.1, "formula": "Al27Fe21Ga30N57Si38", "electron_barrier_eV": 1.72, "hole_barrier_eV": 2.46, "interface_energy_J_per_m2": 2.0, "rough_electron_barrier_at_the_opposite_face_eV": 1.64, "k_mesh": [4, 4, 1], "largest_force_eV_per_angstrom": 0.082, "relaxation_settled": true, "thickest_mixed_layer_angstrom": 0.0, "contact_atoms": 59, "contact_atoms_over_3.6_angstrom_from_the_semiconductors": 38, "structure_from_the_learned_potential": {"lattice_angstrom": [[3.145, 5.098, 0.0], [-6.291, 5.098, 0.0], [-2.694, 2.162, 40.913]], "species": ["Si", "Si", "Si", "Si", "Si", "Si", "Si", "Fe", "Fe", "Fe", "Fe", "Fe", "Fe", "Fe", "Si", "Si", "Si", "Si", "Si", "Si", "N", "N", "N", "Ga", "Ga", "Ga", "Al", "N", "Al", "N", "Al", "N", "N", "N", "Ga", "N", "Ga", "Ga", "Al", "N", "Al", "Al", "N", "N", "N", "N", "N", "Ga", "Ga", "Ga", "Al", "N", "Al", "N", "Al", "N", "Ga", "N", "Ga", "N", "Ga", "N", "Al", "N", "Al", "N", "Al", "N", "Ga", "N", "Ga", "N", "Ga", "N", "Al", "N", "Al", "N", "Al", "N", "Ga", "N", "Ga", "N", "Ga", "N", "Al", "N", "Al", "N", "Al", "N", "Ga", "N", "Ga", "N", "Ga", "N", "Al", "N", "Al", "N", "Al", "N", "Ga", "N", "Ga", "N", "Ga", "N", "Al", "Al", "Al", "N", "N", "N", "N", "N", "N", "Ga", "Ga", "Ga", "Al", "Al", "Al", "N", "N", "N", "N", "N", "N", "Ga", "Ga", "Ga", "Si", "Si", "Si", "Si", "Fe", "Fe", "Fe", "Fe", "Fe", "Fe", "Fe", "Si", "Si", "Si", "Si", "Si", "Si", "Si", "Si", "Si", "Si", "Si", "Si", "Si", "Si", "Fe", "Fe", "Fe", "Fe", "Fe", "Fe", "Fe", "Si", "Si", "Si", "Si", "Si", "Si", "Si"], "cartesian_positions_angstrom": [[-0.271, 5.405, -17.782], [1.12, 3.252, -17.768], [-2.522, 3.978, -17.745], [-1.622, 7.611, -17.741], [-2.946, 9.788, -17.738], [-3.81, 6.175, -17.731], [-1.129, 1.782, -17.716], [0.164, 7.219, -16.486], [-0.695, 3.637, -16.46], [0.698, 1.42, -16.438], [1.53, 5.046, -16.411], [-4.295, 4.36, -16.333], [-3.396, 7.984, -16.302], [-2.042, 5.785, -16.273], [-1.571, 7.704, -15.05], [1.001, 3.197, -15.038], [-2.375, 3.801, -15.002], [-0.111, 5.498, -14.873], [-3.789, 6.029, -14.852], [-3.181, 10.121, -14.828], [-0.062, 5.766, -13.187], [-0.084, 0.258, -13.16], [-3.69, 6.167, -13.104], [-3.032, 2.568, -13.08], [0.601, 2.093, -13.01], [-2.694, 7.791, -12.963], [-0.013, 5.04, -11.478], [0.053, 3.113, -11.435], [-3.242, 5.198, -11.421], [-3.142, 3.29, -11.341], [-3.202, 10.141, -11.315], [-3.1, 8.293, -11.21], [-1.59, 5.66, -10.531], [1.515, 5.657, -10.473], [-1.548, 2.528, -10.469], [-4.771, 5.675, -10.421], [-4.713, 7.621, -10.363], [-1.504, 7.616, -10.359], [-1.582, 5.094, -8.666], [-1.561, 3.199, -8.664], [1.554, 5.11, -8.628], [-4.729, 5.094, -8.605], [1.575, 3.219, -8.598], [-1.554, 8.3, -8.589], [-3.143, 5.673, -7.736], [-0.018, 5.675, -7.737], [-0.014, 0.58, -7.722], [-0.004, 2.543, -7.706], [0.021, 7.637, -7.702], [-3.14, 7.636, -7.696], [-3.142, 5.106, -5.899], [-3.139, 3.212, -5.906], [-0.003, 0.009, -5.894], [-3.145, 8.31, -5.902], [-0.003, 5.107, -5.902], [-0.003, 3.213, -5.908], [-1.573, 7.647, -4.994], [-1.573, 5.681, -4.994], [1.573, 2.55, -4.994], [-4.718, 5.681, -4.994], [-1.573, 2.55, -4.994], [1.573, 5.681, -4.994], [-1.573, 5.109, -3.178], [-1.573, 3.217, -3.178], [-4.718, 5.109, -3.178], [-1.573, 8.314, -3.178], [1.573, 5.109, -3.178], [1.573, 3.217, -3.178], [-3.145, 2.55, -2.27], [0.0, 5.681, -2.27], [-3.145, 7.647, -2.27], [-3.145, 5.681, -2.27], [0.0, 2.55, -2.27], [0.0, 0.584, -2.27], [0.0, 5.109, -0.454], [0.0, 3.217, -0.454], [-3.145, 5.109, -0.454], [-3.145, 3.217, -0.454], [0.0, 0.012, -0.454], [-3.145, 8.314, -0.454], [-1.573, 2.55, 0.454], [1.573, 5.681, 0.454], [-1.573, 7.647, 0.454], [-1.573, 5.681, 0.454], [1.573, 2.55, 0.454], [-4.718, 5.681, 0.454], [1.573, 5.109, 2.27], [1.573, 3.217, 2.27], [-1.573, 5.109, 2.27], [-1.573, 3.217, 2.27], [-4.718, 5.109, 2.27], [-1.573, 8.314, 2.27], [0.0, 2.55, 3.178], [0.0, 0.584, 3.178], [-3.145, 2.55, 3.178], [0.0, 5.681, 3.178], [-3.145, 7.647, 3.178], [-3.145, 5.681, 3.178], [0.0, 0.012, 4.994], [-3.145, 8.314, 4.994], [0.0, 5.109, 4.994], [0.0, 3.217, 4.994], [-3.145, 5.109, 4.994], [-3.145, 3.217, 4.994], [1.57, 2.555, 5.903], [-4.716, 5.687, 5.898], [-1.572, 2.555, 5.9], [1.569, 5.686, 5.897], [-1.569, 7.65, 5.9], [-1.574, 5.686, 5.906], [-4.716, 5.109, 7.69], [1.566, 5.112, 7.692], [-1.573, 5.112, 7.706], [-1.568, 3.221, 7.73], [-1.558, 8.309, 7.738], [1.565, 3.217, 7.744], [-0.004, 0.6, 8.569], [0.0, 5.685, 8.619], [-3.152, 5.678, 8.622], [-3.144, 7.643, 8.611], [0.027, 7.65, 8.649], [-0.014, 2.559, 8.659], [-3.132, 10.239, 10.334], [-0.009, 5.08, 10.395], [-3.176, 5.104, 10.413], [-3.1, 8.351, 10.437], [-0.051, 3.21, 10.511], [-3.087, 3.201, 10.512], [-4.771, 5.823, 11.222], [-1.582, 5.706, 11.258], [1.592, 5.613, 11.278], [-1.569, 7.656, 11.337], [1.6, 2.758, 11.406], [-1.528, 2.551, 11.683], [1.766, 4.907, 12.918], [-5.091, 6.032, 12.963], [-1.528, 5.409, 12.997], [-3.823, 3.877, 13.181], [1.583, 2.902, 14.059], [-1.941, 3.532, 14.215], [-0.705, 1.468, 14.29], [-1.211, 7.204, 14.361], [-2.513, 9.454, 14.385], [-3.381, 5.733, 14.412], [0.182, 5.078, 14.454], [-3.015, 7.609, 15.603], [-0.144, 3.25, 15.62], [0.627, 6.883, 15.648], [-5.207, 6.192, 15.65], [2.004, 4.72, 15.673], [-3.811, 3.934, 15.687], [-1.618, 5.369, 15.731], [-1.6, 5.406, 18.043], [-2.955, 7.595, 17.986], [2.004, 4.686, 18.017], [0.659, 6.874, 18.006], [-3.844, 3.952, 18.028], [-5.193, 6.14, 18.01], [-0.243, 3.226, 17.994], [-1.146, 7.236, 19.414], [-2.498, 9.415, 19.424], [-0.696, 1.412, 19.417], [-2.044, 3.589, 19.433], [-3.399, 5.776, 19.417], [1.546, 2.863, 19.414], [0.206, 5.049, 19.414], [-1.588, 5.417, 20.811], [-2.951, 7.596, 20.805], [1.992, 4.686, 20.821], [0.654, 6.867, 20.826], [-3.842, 3.956, 20.837], [-5.197, 6.145, 20.823], [-0.24, 3.231, 20.827]]}, "structure_relaxed_in_r2scan": {"lattice_angstrom": [[3.145, 5.098, 0.0], [-6.291, 5.098, 0.0], [-2.731, 2.118, 40.949]], "species": ["Si", "Si", "Si", "Si", "Si", "Si", "Si", "Fe", "Fe", "Fe", "Fe", "Fe", "Fe", "Fe", "Si", "Si", "Si", "Si", "Si", "Si", "N", "N", "N", "Ga", "Ga", "Ga", "Al", "N", "Al", "N", "Al", "N", "N", "N", "Ga", "N", "Ga", "Ga", "Al", "N", "Al", "Al", "N", "N", "N", "N", "N", "Ga", "Ga", "Ga", "Al", "N", "Al", "N", "Al", "N", "Ga", "N", "Ga", "N", "Ga", "N", "Al", "N", "Al", "N", "Al", "N", "Ga", "N", "Ga", "N", "Ga", "N", "Al", "N", "Al", "N", "Al", "N", "Ga", "N", "Ga", "N", "Ga", "N", "Al", "N", "Al", "N", "Al", "N", "Ga", "N", "Ga", "N", "Ga", "N", "Al", "N", "Al", "N", "Al", "N", "Ga", "N", "Ga", "N", "Ga", "N", "Al", "Al", "Al", "N", "N", "N", "N", "N", "N", "Ga", "Ga", "Ga", "Al", "Al", "Al", "N", "N", "N", "N", "N", "N", "Ga", "Ga", "Ga", "Si", "Si", "Si", "Si", "Fe", "Fe", "Fe", "Fe", "Fe", "Fe", "Fe", "Si", "Si", "Si", "Si", "Si", "Si", "Si", "Si", "Si", "Si", "Si", "Si", "Si", "Si", "Fe", "Fe", "Fe", "Fe", "Fe", "Fe", "Fe", "Si", "Si", "Si", "Si", "Si", "Si", "Si"], "cartesian_positions_angstrom": [[-0.252, 5.426, -17.782], [1.16, 3.276, -17.741], [-2.486, 3.989, -17.746], [-1.594, 7.627, -17.726], [-2.916, 9.819, -17.723], [-3.778, 6.201, -17.716], [-1.089, 1.808, -17.704], [0.198, 7.232, -16.478], [-0.664, 3.671, -16.453], [0.742, 1.447, -16.419], [1.554, 5.072, -16.391], [-4.254, 4.368, -16.355], [-3.357, 8.025, -16.232], [-2.009, 5.808, -16.253], [-1.519, 7.728, -15.041], [1.028, 3.225, -15.032], [-2.357, 3.824, -15.01], [-0.107, 5.505, -14.863], [-3.776, 6.015, -14.848], [-3.14, 10.152, -14.823], [-0.056, 5.773, -13.165], [-0.099, 0.371, -13.155], [-3.606, 6.078, -13.108], [-3.015, 2.581, -13.073], [0.469, 2.217, -13.028], [-2.732, 7.76, -12.999], [-0.022, 5.061, -11.463], [0.027, 3.143, -11.382], [-3.232, 5.189, -11.435], [-3.142, 3.282, -11.309], [-3.198, 10.168, -11.34], [-3.11, 8.313, -11.232], [-1.596, 5.675, -10.501], [1.518, 5.666, -10.456], [-1.564, 2.529, -10.452], [-4.768, 5.681, -10.418], [-4.71, 7.624, -10.386], [-1.522, 7.628, -10.377], [-1.586, 5.1, -8.667], [-1.568, 3.203, -8.636], [1.552, 5.109, -8.635], [-4.731, 5.099, -8.62], [1.572, 3.215, -8.599], [-1.565, 8.303, -8.585], [-3.149, 5.677, -7.726], [-0.018, 5.678, -7.727], [-0.016, 0.582, -7.716], [-0.006, 2.544, -7.711], [0.012, 7.639, -7.706], [-3.145, 7.638, -7.702], [-3.144, 5.106, -5.906], [-3.141, 3.212, -5.896], [-0.003, 0.009, -5.902], [-3.145, 8.309, -5.893], [-0.004, 5.106, -5.908], [-0.001, 3.212, -5.899], [-1.573, 7.647, -4.994], [-1.573, 5.681, -4.994], [1.573, 2.55, -4.994], [-4.718, 5.681, -4.994], [-1.573, 2.55, -4.994], [1.573, 5.681, -4.994], [-1.573, 5.109, -3.178], [-1.573, 3.217, -3.178], [-4.718, 5.109, -3.178], [-1.573, 8.314, -3.178], [1.573, 5.109, -3.178], [1.573, 3.217, -3.178], [-3.145, 2.55, -2.27], [0.0, 5.681, -2.27], [-3.145, 7.647, -2.27], [-3.145, 5.681, -2.27], [0.0, 2.55, -2.27], [0.0, 0.584, -2.27], [0.0, 5.109, -0.454], [0.0, 3.217, -0.454], [-3.145, 5.109, -0.454], [-3.145, 3.217, -0.454], [0.0, 0.012, -0.454], [-3.145, 8.314, -0.454], [-1.573, 2.55, 0.454], [1.573, 5.681, 0.454], [-1.573, 7.647, 0.454], [-1.573, 5.681, 0.454], [1.573, 2.55, 0.454], [-4.718, 5.681, 0.454], [1.573, 5.109, 2.27], [1.573, 3.217, 2.27], [-1.573, 5.109, 2.27], [-1.573, 3.217, 2.27], [-4.718, 5.109, 2.27], [-1.573, 8.314, 2.27], [0.0, 2.55, 3.178], [0.0, 0.584, 3.178], [-3.145, 2.55, 3.178], [0.0, 5.681, 3.178], [-3.145, 7.647, 3.178], [-3.145, 5.681, 3.178], [0.0, 0.012, 4.994], [-3.145, 8.314, 4.994], [0.0, 5.109, 4.994], [0.0, 3.217, 4.994], [-3.145, 5.109, 4.994], [-3.145, 3.217, 4.994], [1.568, 2.558, 5.911], [-4.716, 5.692, 5.887], [-1.57, 2.555, 5.905], [1.569, 5.69, 5.887], [-1.569, 7.652, 5.906], [-1.573, 5.691, 5.895], [-4.716, 5.121, 7.694], [1.564, 5.122, 7.696], [-1.572, 5.121, 7.708], [-1.559, 3.231, 7.712], [-1.559, 8.321, 7.724], [1.563, 3.227, 7.734], [-0.006, 0.62, 8.558], [0.0, 5.701, 8.61], [-3.149, 5.698, 8.605], [-3.145, 7.657, 8.616], [0.033, 7.667, 8.644], [-0.014, 2.58, 8.681], [-3.14, 10.258, 10.336], [-0.008, 5.113, 10.41], [-3.166, 5.13, 10.413], [-3.11, 8.37, 10.413], [-0.045, 3.241, 10.512], [-3.06, 3.234, 10.454], [-4.768, 5.834, 11.206], [-1.584, 5.753, 11.264], [1.595, 5.636, 11.284], [-1.549, 7.721, 11.312], [1.603, 2.768, 11.428], [-1.532, 2.591, 11.722], [1.738, 4.892, 12.928], [-5.057, 5.996, 12.972], [-1.53, 5.399, 13.019], [-3.858, 3.793, 13.213], [1.587, 2.875, 14.043], [-1.971, 3.488, 14.232], [-0.696, 1.443, 14.279], [-1.213, 7.159, 14.466], [-2.533, 9.397, 14.372], [-3.378, 5.679, 14.41], [0.17, 5.044, 14.451], [-3.04, 7.56, 15.623], [-0.134, 3.211, 15.614], [0.623, 6.838, 15.674], [-5.215, 6.135, 15.633], [1.99, 4.707, 15.664], [-3.818, 3.895, 15.708], [-1.626, 5.289, 15.748], [-1.604, 5.368, 18.059], [-2.96, 7.566, 18.004], [2.005, 4.663, 18.025], [0.661, 6.848, 18.027], [-3.845, 3.927, 18.047], [-5.197, 6.109, 18.014], [-0.243, 3.201, 18.005], [-1.15, 7.204, 19.438], [-2.501, 9.386, 19.456], [-0.696, 1.383, 19.447], [-2.045, 3.559, 19.476], [-3.402, 5.746, 19.447], [1.544, 2.836, 19.434], [0.205, 5.02, 19.438], [-1.587, 5.389, 20.861], [-2.955, 7.566, 20.844], [1.989, 4.653, 20.863], [0.649, 6.835, 20.872], [-3.846, 3.928, 20.883], [-5.197, 6.114, 20.859], [-0.238, 3.204, 20.871]]}}], "notes_on_the_results": {"notes": ["the search could add or remove atoms at the chemical potentials given, as if from a reservoir, and the interface energy includes what that gained; had the two crystals been their only source, with pure elements left over or the alloy's proportions shifted, the same cells would give 2.11 J/m², or less if those elements reacted in turn"]}, "run_times": ["structure search with the learned potential PET-MAD, 3 runs (173 to 221 atoms): 966 to 1,186 s each on 16 vCPUs (AMD EPYC).", "r²SCAN relaxation in our DFT code (173 atoms): 184 s on 16 vCPUs (AMD EPYC).", "r²SCAN single point in our DFT code (173 atoms): 1,014 s on 16 vCPUs (AMD EPYC)."]}